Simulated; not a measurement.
{"property": "migration barrier, by several methods", "host": "SiC", "host_structure": "3C", "defect": "interstitial Pt", "charge": 0, "unpaired_electrons": 0, "definition": "The highest point of the lowest path that was found on which the guest can travel without end in at least one direction, counted from the defect's lowest form (a form is a relaxed local minimum), at a fixed charge and spin. As for diffusion in equilibrium, the path needn't pass through that form, though a guest that starts there has to get out of it first. The guest may take a host atom's site while that atom stays beside it (within 3.3 Å for the lowest form, unless the path has a lower one, and about 4.7 Å on the way, or 0.3 Å more in the larger cell). It leaves out the energy to form the defect, and any trapping at others. That path is r²SCAN's, for travel in all three dimensions. A rough first look in r²SCAN tried the charges +2, +1 and 0. This one was taken as the lowest of those over part of the gap. It needn't be the stable one at a given Fermi level.", "in_every_method": "The structures are r²SCAN's, in fixed supercells on the host's r²SCAN lattice, and the other methods' values are at those. A method shares the doubts of those that it builds on. There is no zero-point, thermal or spin–orbit term, and the two functionals have no added dispersion term. The values are for supercells with no spin polarisation, and a state with opposite moments on two parts of the defect can be lower.", "check_against_measurements": "Only the two functionals were set against measurements of anything like this defect. The search can miss a lower form or path, which no later method would mend, and a measured barrier can include trapping or be along a harder direction.", "methods": [{"method": "r²SCAN", "program": "dft", "how": "Plane-wave PAW DFT, on the host's r²SCAN lattice, with the supercell fixed and all atoms free. Forms were relaxed from many starts and joined by climbing-image elastic bands, in r²SCAN at 420 eV, in 128 sites with one mean-value k-point. The search then went on from its low forms and hops in 250 sites with one mean-value k-point. In all it took 82 relaxations and 73 bands in r²SCAN. r²SCAN's barrier is from single points on the deciding structures, at 520 eV with 2×2×2 k-points. Those runs were made earlier, and aren't among the times below.", "known_error": "It missed 10 loosely measured barriers of interstitials, most in nitrides, by 0.43 eV on average (at worst 1.15 too low).", "barrier_eV": 2.22}, {"method": "HSE06", "program": "dft", "how": "r²SCAN's value, plus the change from r²SCAN to HSE06 in self-consistent single points, in 128 sites at 520 eV with one mean-value k-point.", "known_error": "With its own structures it did about as well as r²SCAN on those.", "barrier_eV": 2.31}, {"method": "RPA+ on r²SCAN's orbitals", "program": "dft", "how": "r²SCAN's value, plus the change from r²SCAN to exact exchange with random-phase correlation and a local short-range correction, evaluated once on r²SCAN's orbitals. That is for the whole cell of 128 sites at 500 eV, without the cores' correlation, at the one k-point (½, ½, 0).", "known_error": "It wasn't checked on this sort of defect, and was no nearer than r²SCAN to other guests' measured barriers. Another k-point moved its change by up to 0.24 eV in a test with a small gap, and by 0.03 or less in four others.", "barrier_eV": 2.25, "each_run_with_its_scf": ["22.4 minutes on 32 vCPUs, with 24 GiB", "25.3 minutes on 32 vCPUs, with 24 GiB"]}, {"method": "RPA+ on HSE06's orbitals", "program": "dft", "how": "HSE06's value, plus the change from HSE06 to exact exchange with random-phase correlation and a local short-range correction, evaluated once on HSE06's orbitals. That is for the whole cell of 128 sites at 500 eV, without the cores' correlation, at the one k-point (½, ½, 0).", "known_error": "It wasn't checked on this sort of defect, and was no nearer than r²SCAN to other guests' measured barriers. Other k-points moved its change by up to 0.05 eV in five hops in Si and Ge.", "barrier_eV": 2.26, "each_run_with_its_scf": ["27.8 minutes on 32 vCPUs, with 38 GiB", "32.7 minutes on 32 vCPUs, with 39 GiB"]}, {"method": "CCSD(T) embedded in RPA+", "program": "dft", "how": "The value in RPA+ on HSE06's orbitals, plus the change when coupled cluster with singles, doubles and perturbative triples replaces it for 58 electrons on and around 1 Pt, 5 C and 6 Si, in the same cell and at the same k-point. It keeps about 8 to 11 virtual natural orbitals for each occupied one, with an MP2 correction for more. The rest of the crystal stays in RPA+.", "known_error": "It wasn't checked on this sort of defect, and was no nearer than r²SCAN to other guests' measured barriers. A larger region or more virtual orbitals moved it by up to 0.03 eV in five simple closed-shell hops.", "barrier_eV": 2.37, "each_run_with_its_scf_and_rpa": ["71.7 minutes on 32 vCPUs, with 42 GiB", "64.0 minutes on 32 vCPUs, with 42 GiB"]}], "warnings_in_those_runs": {"correlation_precision": "With these settings, the correlated method runs partly below double precision."}, "structures": {"about": "r²SCAN's places in the smaller cell, in Å, of the atoms near the change, at the minimum and then at the saddle, where like atoms are paired by nearness. The saddle needn't lie beside the minimum, so the arrows needn't show a single hop, and an atom's periodic image may be nearer to the guest than the place that is shown. A star marks CCSD(T)'s region.", "unit_cell_ang": [[4.356, 0.0, 0.0], [0.0, 4.356, 0.0], [0.0, 0.0, 4.356]], "supercell_ang": [[0.0, 8.713, 8.713], [8.713, 0.0, 8.713], [8.713, 8.713, 0.0]], "atoms": ["Pt* 0.00 0.00 0.00 → 0.85 0.46 0.80", "C* 0.41 -1.41 1.35 → 0.31 -1.38 1.34", "C* 0.61 1.32 -1.38 → 0.63 1.19 -1.33", "Si* 2.10 0.19 -0.25 → 2.32 0.30 -0.63", "Si* -0.53 -0.07 2.30 → -0.68 -0.11 2.33", "C* -1.66 1.12 1.08 → -1.64 1.08 1.09", "C* 2.91 1.15 1.06 → 3.00 1.20 1.04", "C* -1.65 -1.13 -1.17 → -1.55 -1.08 -1.13", "Si* -0.50 2.31 -0.06 → -0.50 2.21 -0.05", "Si* 1.70 2.16 2.11 → 1.72 2.21 2.15", "Si* -0.53 -2.34 0.01 → -0.52 -2.22 -0.02", "Si* -0.50 0.01 -2.34 → -0.47 0.00 -2.26", "C 0.62 1.08 3.23 → 0.57 1.08 3.29", "Si -2.73 0.00 -0.05 → -2.66 0.00 -0.04", "C 0.63 3.29 1.04 → 0.62 3.31 1.04", "Si 1.74 -2.22 2.17 → 1.68 -2.21 2.18"]}, "run_times": ["r²SCAN single point, in the DFT code, 2 runs (129 atoms): 13 s each on 16 vCPUs (AMD EPYC).", "HSE06 single point, in the DFT code, 2 runs (129 atoms): 46 to 67 s each on 16 vCPUs (AMD EPYC).", "RPA+ single point on r²SCAN's orbitals, in the DFT code, 2 runs (129 atoms): 1,343 to 1,522 s each on 32 vCPUs (AMD EPYC).", "RPA+ single point on HSE06's orbitals, in the DFT code, 2 runs (129 atoms): 1,669 to 1,963 s each on 32 vCPUs (AMD EPYC).", "CCSD(T) within RPA+ single point on HSE06's orbitals, in the DFT code, 2 runs (129 atoms): 3,843 to 4,303 s each on 32 vCPUs (AMD EPYC)."]}